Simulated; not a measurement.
{"material": "amorphous SiO₂/largely crystalline HfO₂ with an oxide layer of 75% Sn and 25% Lu", "family": "dipole layers between amorphous silica and largely crystalline hafnia", "design": {"dopant": "Lu", "codopant": "Sn", "share": 75}, "added_cations_1e14_per_cm2": {"Lu": 1.81, "Sn": 5.44}, "method": "Learned potentials made this structure. NEP89 quenched the two films, and PET-MAD relaxed them, and then, with every mass set to 25 u, melted the middle of the stack at 5000 K, held it at 3200 K for 4.5 ps, cooled it to 1400 K in 9 ps and then to 100 K, and relaxed it. r²SCAN at 500 eV (PAW, Γ point, dipole correction) then relaxed it for up to 12 steps, towards 0.12 eV/Å. Atoms tagged 0 stayed where the potentials put them, and those tagged 2 moved as one body. The undoped stacks' and crystalline oxides' values were calculated beforehand in the DFT code, with the same PAW files. A threshold shift is the vacuum step of a blank, which is the same stack with a layer of HfO₂, less this stack's.", "check_against_measurements": "This method missed its check: for six elements, differences between mean shifts were 0.32 V off, where 0.25 was allowed and predicting no change gives 0.44. That supports a large change's direction, and not its size. The other quantities are unchecked. No measured shift was compared for Lu. No measured shift was compared for Sn.", "limits": "There is no silicon channel, gate metal or fixed charge, and the layer was put at the interface by hand. The potentials have no explicit long-range electrostatics. PET-MAD's energies favour large dipoles more than r²SCAN's do, so it probably exaggerates differences between layers. The slab's free faces can set its gap. The melt's height is fixed by an assumed volume for each oxide, which the added thickness mostly repeats.", "note": "This is one small glass. Its step scatters from glass to glass by 0.6 to 1.2 V, depending on the layer, so only the mean of many is a prediction. A state's shares are as the DFT code divides it among the atoms, and another division would give other shares.", "zero_of_the_shifts": "The blank only adds HfO₂ to HfO₂, which should shift nothing, yet its vacuum step lies 0.26 ± 0.05 V from that of the stack with no layer, for an unknown cause. So the zero of these shifts is unsure by about that much, and those from the blank were mostly more negative than the measured ones. This layer's mean shift is negative from the blank and positive from the stack with no layer, so the calculation doesn't show which way it moves a threshold.", "threshold_shift_of_all_cells_V": {"mean": -0.09, "standard_error": 0.071, "cells": 122, "mean_from_the_stack_with_no_layer": 0.162}, "r2SCAN": {"vacuum_step_hafnia_less_silica_eV": -0.976, "slab_gap_eV": 2.096, "highest_filled_state_shares": {"Si": 0.0, "O": 0.94, "Hf": 0.06, "Sn": 0.0, "Lu": 0.0}, "lowest_empty_state_shares": {"Si": 0.03, "O": 0.57, "Hf": 0.01, "Sn": 0.38, "Lu": 0.0}, "threshold_shift_V": -0.857, "largest_force_left_eV_per_angstrom": 0.09, "dopants": {"Lu": {"effective_coordination_number": 5.66, "oxygen_bond_angstrom": 2.263, "share_of_its_oxygens_on_Si": 0.08, "share_of_its_oxygens_on_Hf": 0.67}, "Sn": {"effective_coordination_number": 4.86, "oxygen_bond_angstrom": 2.016, "share_of_its_oxygens_on_Si": 0.67, "share_of_its_oxygens_on_Hf": 0.29}}, "Si_O_Si_bridges": 37, "oxygens_on_one_Si": 22, "O_O_bonds": 0}, "structure_from_the_learned_potentials": {"cell_angstrom": [10.5, 10.5, 30.0], "elements": "Si O O O O Si O Si O O O O O O O O Si O O O O Si Si O Si Si Si Si O O O O O O O O O Si O O O Si Si O O O Si O Si Si Si Si O O Si O O O O O O O Si Si O O Si Si O Si O O Hf O O O Hf O O Hf O Hf Hf Hf O O O Hf Hf Hf O O O O O O O O O O O Hf O Hf Hf O O O Hf Hf O Hf O Hf O O O O O Hf Hf O O O O O Hf O O O O Hf Hf O Hf O O O O O O O Hf Hf O O O O O O O Sn O Lu O Sn Sn O Sn Lu Sn O Sn O O O O", "tags": "11111001100110100000000001110111011111111100100110011011011010110000000121211111112121121212121212212222112111111121222221222111221221112222122211111111111111111111111", "positions_angstrom": [[1.399, 9.578, 11.506], [5.661, 4.95, 12.118], [0.94, 8.119, 11.101], [2.597, 9.276, 12.619], [7.969, 10.309, 14.081], [8.188, 0.898, 7.144], [1.486, 5.811, 5.495], [4.744, 0.916, 17.122], [3.838, 6.154, 13.565], [5.612, 6.841, 7.491], [10.018, 4.666, 8.754], [9.151, 2.03, 12.25], [0.081, 4.428, 16.397], [2.063, 1.444, 8.115], [8.711, 8.937, 10.804], [3.98, 1.221, 6.166], [5.26, 0.381, 6.737], [0.76, 6.857, 7.81], [5.217, 0.581, 8.337], [10.128, 4.132, 6.248], [8.543, 2.496, 7.47], [6.962, 6.324, 8.29], [1.515, 7.2, 6.404], [6.756, 0.891, 6.331], [4.861, 9.972, 9.445], [0.7, 6.536, 11.4], [0.004, 1.609, 11.527], [0.255, 8.752, 16.103], [9.312, 0.175, 6.169], [4.936, 4.01, 14.576], [4.656, 7.219, 11.136], [7.399, 2.462, 14.566], [3.102, 7.544, 6.617], [9.576, 6.429, 11.258], [4.24, 10.415, 10.854], [3.167, 8.195, 15.205], [6.287, 9.397, 10.047], [0.973, 3.198, 15.782], [1.817, 10.336, 10.146], [10.414, 1.539, 9.889], [6.416, 5.681, 9.693], [4.45, 4.721, 13.179], [1.259, 4.335, 6.208], [4.125, 8.691, 8.752], [1.405, 5.732, 10.161], [7.865, 5.227, 7.424], [2.407, 1.551, 6.484], [9.012, 7.932, 13.373], [9.231, 4.657, 17.214], [0.943, 5.465, 8.631], [9.067, 4.085, 7.503], [7.786, 9.146, 9.476], [1.704, 3.767, 14.415], [0.387, 9.993, 8.034], [8.644, 7.631, 11.848], [8.486, 6.077, 17.013], [1.448, 0.438, 5.788], [0.337, 0.112, 12.172], [3.438, 3.667, 12.489], [7.754, 7.709, 8.722], [7.09, 7.158, 11.827], [8.077, 10.421, 8.489], [5.965, 6.215, 11.161], [2.268, 2.798, 13.168], [0.643, 8.482, 5.851], [5.111, 9.277, 6.412], [0.287, 9.986, 6.41], [4.492, 8.036, 7.295], [2.027, 2.975, 5.751], [0.948, 0.635, 9.035], [1.867, 4.512, 7.711], [1.179, 2.616, 11.981], [8.511, 9.723, 22.967], [0.824, 9.847, 15.042], [4.63, 9.716, 24.453], [8.996, 0.998, 18.752], [10.265, 0.939, 20.331], [3.667, 0.143, 16.231], [6.0, 9.56, 20.406], [0.007, 4.641, 20.439], [6.526, 7.819, 15.47], [4.769, 7.906, 20.212], [0.676, 0.962, 24.064], [2.242, 9.716, 18.841], [7.396, 0.974, 22.684], [6.133, 7.659, 18.485], [6.056, 6.349, 20.606], [5.928, 0.969, 24.077], [7.502, 6.262, 19.179], [3.268, 6.207, 22.973], [3.461, 9.736, 20.741], [1.822, 9.709, 24.491], [3.591, 6.205, 20.808], [4.631, 6.211, 24.455], [8.743, 6.171, 20.857], [1.823, 6.207, 24.492], [2.229, 2.89, 16.809], [7.076, 6.223, 24.505], [1.826, 2.708, 24.491], [0.8, 6.442, 20.499], [4.681, 4.467, 22.49], [0.679, 7.96, 24.068], [4.677, 0.964, 22.492], [0.678, 4.46, 24.067], [2.266, 2.815, 19.166], [1.01, 8.901, 17.522], [4.634, 2.719, 24.446], [7.942, 5.377, 14.532], [8.95, 1.488, 14.128], [10.072, 7.946, 20.448], [8.129, 3.444, 16.991], [4.889, 0.749, 20.455], [5.149, 2.424, 16.728], [7.842, 2.713, 19.04], [9.924, 0.974, 22.48], [3.772, 2.676, 20.774], [9.928, 7.968, 22.484], [4.681, 7.959, 22.495], [9.881, 9.723, 24.438], [5.927, 4.469, 24.079], [8.514, 6.223, 22.973], [3.952, 0.792, 18.586], [7.399, 7.971, 22.687], [7.076, 2.721, 24.499], [7.073, 9.721, 24.497], [8.82, 9.818, 20.85], [4.814, 4.654, 20.378], [6.593, 4.283, 19.395], [2.15, 0.96, 22.676], [9.882, 6.218, 24.446], [8.79, 2.694, 20.795], [8.512, 2.724, 22.969], [3.267, 9.71, 22.974], [1.235, 4.382, 18.913], [6.821, 4.118, 15.452], [0.896, 2.691, 20.739], [9.925, 4.471, 22.484], [2.154, 7.958, 22.683], [7.398, 4.476, 22.689], [2.15, 4.459, 22.678], [9.113, 8.817, 16.201], [9.884, 2.719, 24.44], [5.929, 7.967, 24.082], [3.266, 2.711, 22.969], [5.623, 5.281, 16.757], [6.42, 1.408, 19.382], [6.138, 10.473, 16.958], [2.713, 1.403, 13.804], [0.825, 9.542, 20.267], [9.174, 4.588, 18.852], [0.378, 7.204, 15.446], [4.551, 8.904, 12.085], [3.627, 8.217, 18.521], [7.588, 9.758, 18.972], [1.317, 1.049, 18.842], [6.488, 9.734, 15.104], [3.956, 4.088, 16.635], [8.727, 7.935, 18.984], [2.74, 10.086, 14.591], [4.677, 7.271, 16.765], [2.135, 6.546, 14.575], [3.882, 4.105, 18.663], [8.545, 7.15, 15.172], [4.95, 9.807, 13.796], [10.456, 2.042, 15.343], [1.203, 6.143, 12.86], [2.992, 5.79, 16.257]]}, "structure_after_r2SCAN": {"cell_angstrom": [10.5, 10.5, 30.0], "elements": "Si O O O O Si O Si O O O O O O O O Si O O O O Si Si O Si Si Si Si O O O O O O O O O Si O O O Si Si O O O Si O Si Si Si Si O O Si O O O O O O O Si Si O O Si Si O Si O O Hf O O O Hf O O Hf O Hf Hf Hf O O O Hf Hf Hf O O O O O O O O O O O Hf O Hf Hf O O O Hf Hf O Hf O Hf O O O O O Hf Hf O O O O O Hf O O O O Hf Hf O Hf O O O O O O O Hf Hf O O O O O O O Sn O Lu O Sn Sn O Sn Lu Sn O Sn O O O O", "tags": "11111001100110100000000001110111011111111100100110011011011010110000000121211111112121121212121212212222112111111121222221222111221221112222122211111111111111111111111", "positions_angstrom": [[1.318, 9.588, 11.489], [5.617, 4.983, 12.094], [0.878, 8.132, 11.059], [2.507, 9.274, 12.606], [7.919, 10.365, 14.026], [8.188, 0.898, 7.144], [1.486, 5.811, 5.495], [4.708, 0.995, 17.04], [3.754, 6.221, 13.469], [5.612, 6.841, 7.491], [10.018, 4.666, 8.754], [9.075, 2.081, 12.163], [0.032, 4.5, 16.27], [2.063, 1.444, 8.115], [8.696, 8.96, 10.789], [3.98, 1.221, 6.166], [5.26, 0.381, 6.737], [0.76, 6.857, 7.81], [5.217, 0.581, 8.337], [10.128, 4.132, 6.248], [8.543, 2.496, 7.47], [6.962, 6.324, 8.29], [1.515, 7.2, 6.404], [6.756, 0.891, 6.331], [4.861, 9.972, 9.445], [0.637, 6.552, 11.374], [-0.064, 1.633, 11.474], [0.192, 8.826, 16.056], [9.312, 0.175, 6.169], [4.834, 4.067, 14.506], [4.618, 7.223, 11.067], [7.315, 2.535, 14.459], [3.102, 7.544, 6.617], [9.514, 6.443, 11.228], [4.221, 10.382, 10.854], [3.116, 8.261, 15.139], [6.283, 9.398, 10.024], [0.922, 3.251, 15.684], [1.8, 10.342, 10.151], [10.381, 1.538, 9.84], [6.414, 5.678, 9.684], [4.362, 4.776, 13.105], [1.259, 4.335, 6.208], [4.125, 8.691, 8.752], [1.382, 5.739, 10.164], [7.865, 5.227, 7.424], [2.407, 1.551, 6.484], [8.974, 7.987, 13.332], [9.194, 4.725, 17.104], [0.943, 5.465, 8.631], [9.067, 4.085, 7.503], [7.774, 9.15, 9.463], [1.654, 3.801, 14.317], [0.387, 9.993, 8.034], [8.598, 7.657, 11.818], [8.448, 6.146, 16.915], [1.448, 0.438, 5.788], [0.258, 0.138, 12.13], [3.37, 3.722, 12.39], [7.754, 7.709, 8.722], [7.04, 7.197, 11.805], [8.077, 10.421, 8.489], [5.936, 6.234, 11.132], [2.218, 2.835, 13.08], [0.643, 8.482, 5.851], [5.111, 9.277, 6.412], [0.287, 9.986, 6.41], [4.492, 8.036, 7.295], [2.027, 2.975, 5.751], [0.948, 0.635, 9.035], [1.867, 4.512, 7.711], [1.115, 2.635, 11.915], [8.541, 9.789, 22.864], [0.767, 9.924, 15.002], [4.66, 9.782, 24.351], [8.992, 1.076, 18.632], [10.261, 1.005, 20.228], [3.623, 0.21, 16.166], [6.0, 9.629, 20.291], [-0.009, 4.698, 20.329], [6.47, 7.907, 15.391], [4.771, 7.973, 20.111], [0.706, 1.028, 23.962], [2.229, 9.786, 18.752], [7.426, 1.04, 22.581], [6.111, 7.71, 18.381], [6.065, 6.419, 20.516], [5.958, 1.035, 23.975], [7.492, 6.321, 19.099], [3.298, 6.273, 22.87], [3.467, 9.803, 20.638], [1.851, 9.775, 24.389], [3.606, 6.274, 20.699], [4.66, 6.277, 24.352], [8.758, 6.221, 20.754], [1.852, 6.272, 24.389], [2.183, 2.943, 16.701], [7.105, 6.289, 24.403], [1.855, 2.774, 24.388], [0.801, 6.49, 20.376], [4.71, 4.533, 22.387], [0.708, 8.026, 23.966], [4.706, 1.03, 22.39], [0.707, 4.525, 23.965], [2.248, 2.864, 19.089], [0.961, 8.957, 17.467], [4.663, 2.785, 24.344], [7.85, 5.466, 14.448], [8.869, 1.561, 14.045], [10.086, 7.999, 20.342], [8.08, 3.526, 16.874], [4.892, 0.813, 20.361], [5.102, 2.499, 16.631], [7.838, 2.776, 18.929], [9.953, 1.04, 22.378], [3.784, 2.742, 20.68], [9.958, 8.034, 22.382], [4.71, 8.025, 22.392], [9.91, 9.789, 24.336], [5.957, 4.535, 23.977], [8.543, 6.289, 22.87], [3.934, 0.878, 18.503], [7.428, 8.037, 22.585], [7.106, 2.786, 24.397], [7.103, 9.786, 24.394], [8.832, 9.895, 20.734], [4.81, 4.718, 20.282], [6.579, 4.339, 19.306], [2.179, 1.025, 22.574], [9.912, 6.283, 24.343], [8.803, 2.769, 20.675], [8.541, 2.79, 22.866], [3.296, 9.776, 22.872], [1.181, 4.398, 18.782], [6.743, 4.19, 15.356], [0.914, 2.75, 20.662], [9.955, 4.537, 22.381], [2.184, 8.024, 22.58], [7.428, 4.542, 22.586], [2.18, 4.525, 22.575], [9.052, 8.892, 16.159], [9.914, 2.785, 24.338], [5.959, 8.033, 23.979], [3.296, 2.777, 22.867], [5.569, 5.347, 16.661], [6.41, 1.494, 19.292], [6.101, 10.565, 16.871], [2.688, 1.441, 13.702], [0.831, 9.604, 20.179], [9.145, 4.654, 18.738], [0.316, 7.287, 15.389], [4.446, 8.862, 12.082], [3.611, 8.296, 18.423], [7.593, 9.821, 18.871], [1.297, 1.11, 18.74], [6.413, 9.817, 15.024], [3.894, 4.155, 16.555], [8.715, 7.985, 18.895], [2.674, 10.152, 14.541], [4.639, 7.346, 16.692], [2.069, 6.622, 14.525], [3.848, 4.174, 18.572], [8.49, 7.228, 15.117], [4.882, 9.855, 13.727], [10.384, 2.107, 15.258], [1.109, 6.176, 12.846], [2.931, 5.85, 16.176]]}, "run_times": ["melt and quench of 2 cells with the learned potential PET-MAD, 64 runs (167 atoms): 2,305 to 6,877 s each on 4 vCPUs (AMD EPYC, Intel Xeon).", "r²SCAN relaxation, 128 runs (167 atoms): 154 to 1,148 s each on 16 vCPUs (AMD EPYC, Intel Xeon).", "HSE06 single point, 4 runs (167 atoms): 559 to 958 s each on 16 vCPUs (AMD EPYC, Intel Xeon)."]}